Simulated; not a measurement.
{"formula": "LiY(BH4)4", "space_group": "P-42m", "property": "effective masses", "method": {"name": "r²SCAN+rVV10 without spin–orbit coupling or phonons, as the bare bands' conductivity masses, averaged over each edge's carriers at 300 K", "program": "The DFT code and BoltzTraP2 26.3.1", "known_error": "In our tests against HSE06 with spin–orbit coupling, r²SCAN's mean masses were 8% off for the electrons of 12 semiconductors and 13% off for the holes of nine, which were mostly too light."}, "notes": ["A carrier's mass is the harmonic mean over directions.", "The distance to the next band is the least at one k-point, among the states within 0.1 eV of the edge.", "Coordinates of k are in the reciprocal axes of the conventional cell.", "The remaining notes are on the crystal's structure and ground state.", "The gap in r²SCAN+rVV10 is typically 20 to 30% too narrow, by our tests."], "structure": {"cell": {"a": 6.128, "c": 5.538}, "sites": [["Li", "1a", 0, 0, 0], ["Y", "1d", 0.5, 0.5, 0], ["B", "4n", 0.2517, 0.2517, 0.2197], ["H", "4n", 0.131, 0.131, 0.3258], ["H", "4n", 0.2344, 0.2344, 0.9974], ["H", "8o", 0.2131, 0.4442, 0.2664]], "relaxed_in": "r²SCAN+rVV10", "starting_structure": "a calculated one from the Materials Project"}, "values": {"electron_mass_mₑ": 3.0, "electron_masses_by_direction_mₑ": {"in the ab plane": 3.2, "along c": 2.7}, "electron_density_of_states_mass_mₑ": 5.9, "effective_density_of_conduction_states_at_300_K_per_cm3": 3.6e+20, "conduction_bottom_at": "near k = (0.2, 0.07, 0)", "distance_to_the_next_conduction_band_eV": 0.22, "hole_mass_mₑ": 2.2, "hole_masses_by_direction_mₑ": {"in the ab plane": 2.3, "along c": 2.2}, "hole_density_of_states_mass_mₑ": 2.9, "effective_density_of_valence_states_at_300_K_per_cm3": 1.2e+20, "valence_top_at": "M", "distance_to_the_next_valence_band_eV": 0.25}, "ground_state": {"method": "r²SCAN+rVV10", "program": "dft", "energy_above_hull_meV_per_atom": 15, "magnetic_order": "none"}, "notes_on_the_results": {"notes": ["The remaining notes are on the crystal's structure and ground state.", "The crystal's relaxation began in space group P-42c with 44 atoms in the primitive cell, and ended within 0.03 Å of the higher symmetry of space group P-42m."]}, "run_times": {"this_property": ["r²SCAN+rVV10 single point with band energies, 5 runs (22 atoms, 48 k-points): from 6 s (bands at 36 k-points) to 14 s (bands at 320 k-points) on 16 vCPUs (AMD EPYC), summing to 52 s.", "r²SCAN+rVV10 single point with band energies (22 atoms, 48 k-points, bands at 1 k-point): 8 s on 4 vCPUs (AMD EPYC).", "BoltzTraP2, band interpolation and Boltzmann transport (22 atoms, 7 bands, 404 irreducible k-points): 4 s on 4 vCPUs (AMD EPYC).", "Together these used 15 vCPU-minutes."]}}